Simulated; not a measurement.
{"material": "amorphous SiO₂/largely crystalline HfO₂ with an oxide layer of 75% Ra and 25% Ta", "family": "dipole layers between amorphous silica and largely crystalline hafnia", "design": {"dopant": "Ra", "codopant": "Ta", "share": 25}, "added_cations_1e14_per_cm2": {"Ra": 5.44, "Ta": 1.81}, "method": "Learned potentials made this structure. NEP89 quenched the two films, and PET-MAD relaxed them, and then, with every mass set to 25 u, melted the middle of the stack at 5000 K, held it at 3200 K for 4.5 ps, cooled it to 1400 K in 9 ps and then to 100 K, and relaxed it. r²SCAN at 500 eV (PAW, Γ point, dipole correction) then relaxed it for up to 12 steps, towards 0.12 eV/Å. Atoms tagged 0 stayed where the potentials put them, and those tagged 2 moved as one body. The undoped stacks' and crystalline oxides' values were calculated beforehand in the DFT code, with the same PAW files. A threshold shift is the vacuum step of a blank, which is the same stack with a layer of HfO₂, less this stack's.", "check_against_measurements": "This method missed its check: for six elements, differences between mean shifts were 0.32 V off, where 0.25 was allowed and predicting no change gives 0.44. That supports a large change's direction, and not its size. The other quantities are unchecked. No measured shift was compared for Ra.", "limits": "There is no silicon channel, gate metal or fixed charge, and the layer was put at the interface by hand. The potentials have no explicit long-range electrostatics. PET-MAD's energies favour large dipoles more than r²SCAN's do, so it probably exaggerates differences between layers. The slab's free faces can set its gap. The melt's height is fixed by an assumed volume for each oxide, which the added thickness mostly repeats.", "note": "This is one small glass. Its step scatters from glass to glass by 0.6 to 1.2 V, depending on the layer, so only the mean of many is a prediction. A state's shares are as the DFT code divides it among the atoms, and another division would give other shares.", "zero_of_the_shifts": "The blank only adds HfO₂ to HfO₂, which should shift nothing, yet its vacuum step lies 0.26 ± 0.05 V from that of the stack with no layer, for an unknown cause. So the zero of these shifts is unsure by about that much, and those from the blank were mostly more negative than the measured ones.", "threshold_shift_of_all_cells_V": {"mean": -0.951, "standard_error": 0.089, "cells": 128, "mean_from_the_stack_with_no_layer": -0.686}, "r2SCAN": {"vacuum_step_hafnia_less_silica_eV": 0.206, "slab_gap_eV": 3.751, "highest_filled_state_shares": {"O": 0.94, "Si": 0.0, "Hf": 0.02, "Ra": 0.04, "Ta": 0.01}, "lowest_empty_state_shares": {"O": 0.7, "Si": 0.17, "Hf": 0.01, "Ra": 0.11, "Ta": 0.02}, "threshold_shift_V": -2.036, "largest_force_left_eV_per_angstrom": 0.699, "dopants": {"Ra": {"effective_coordination_number": 6.28, "oxygen_bond_angstrom": 2.795, "share_of_its_oxygens_on_Si": 0.18, "share_of_its_oxygens_on_Hf": 0.75}, "Ta": {"effective_coordination_number": 4.12, "oxygen_bond_angstrom": 1.874, "share_of_its_oxygens_on_Si": 0.33, "share_of_its_oxygens_on_Hf": 0.44}}, "Si_O_Si_bridges": 46, "oxygens_on_one_Si": 4, "O_O_bonds": 0}, "structure_from_the_learned_potentials": {"cell_angstrom": [10.5, 10.5, 30.0], "elements": "O O Si O O Si O O O O Si Si O Si O O Si Si Si O Si O O O Si Si O O O O Si Si O O O O Si O O O O O Si O Si Si O Si O O O O Si O O O O O O O O Si O Si Si Si O O Si O O O O O Hf O O O O O O Hf Hf Hf Hf O Hf Hf O O O O O O O Hf O Hf O O O O O O Hf O Hf Hf O O Hf O Hf O O O O O Hf Hf Hf O O Hf O O O Hf O O O Hf Hf O O Hf O O O O Hf Hf O O Ra Ra O O O Ra Ta Ra O O O Ta O Ra O O Ra O O", "tags": "1001110011011110011100101001010001101000000101000011000101100111111101012112212121111221111122222121122112221122212211111111222211122122121122221111111111111111111", "positions_angstrom": [[9.021, 3.722, 9.622], [4.109, 6.675, 7.368], [1.584, 4.051, 7.892], [10.255, 5.606, 11.285], [7.427, 5.391, 10.939], [2.014, 2.984, 10.489], [2.352, 7.379, 5.615], [8.678, 5.124, 7.509], [9.293, 10.154, 12.09], [0.624, 7.877, 12.392], [1.629, 8.667, 6.336], [9.59, 2.746, 10.77], [2.26, 5.744, 12.282], [1.618, 8.608, 9.536], [8.53, 5.776, 13.254], [1.655, 8.47, 7.962], [7.398, 9.168, 8.425], [3.574, 4.795, 12.208], [9.967, 8.739, 11.608], [5.998, 3.208, 10.375], [3.836, 0.393, 6.193], [2.869, 3.189, 7.424], [3.08, 3.356, 11.624], [0.127, 3.354, 7.727], [8.771, 5.089, 11.801], [7.943, 5.652, 6.145], [7.91, 9.407, 5.325], [0.17, 9.1, 10.171], [6.96, 10.434, 7.504], [1.812, 4.237, 9.499], [5.672, 6.67, 7.788], [6.789, 10.482, 5.884], [5.194, 10.15, 5.643], [2.851, 9.639, 9.878], [3.94, 4.596, 13.76], [5.534, 3.272, 6.55], [1.096, 6.526, 11.528], [0.074, 8.82, 5.848], [6.182, 8.06, 8.484], [6.534, 6.389, 6.457], [7.602, 4.289, 5.272], [2.514, 9.981, 5.942], [3.943, 3.288, 6.194], [4.096, 7.963, 14.968], [9.007, 8.393, 6.05], [7.915, 7.301, 13.098], [3.984, 0.674, 7.799], [2.973, 6.073, 6.362], [8.116, 2.613, 7.175], [3.692, 1.853, 5.44], [0.62, 2.677, 11.23], [2.424, 1.648, 9.711], [9.042, 3.619, 8.023], [3.614, 4.779, 5.54], [7.008, 1.477, 5.239], [4.765, 5.336, 11.247], [8.846, 6.849, 5.498], [6.3, 7.431, 16.29], [7.086, 1.044, 11.562], [8.65, 8.45, 7.649], [5.913, 5.393, 8.756], [3.547, 0.542, 9.352], [1.779, 7.129, 10.184], [8.301, 0.242, 10.909], [5.673, 1.865, 11.267], [6.02, 4.846, 10.305], [9.215, 1.314, 10.153], [8.644, 7.798, 11.72], [7.038, 2.917, 6.009], [7.769, 9.62, 9.912], [1.665, 5.462, 7.114], [5.945, 10.09, 14.468], [0.43, 6.037, 24.754], [10.272, 4.484, 19.442], [1.08, 3.906, 20.877], [8.07, 7.778, 22.746], [5.35, 0.782, 22.941], [4.112, 6.488, 21.061], [8.115, 2.526, 24.7], [4.262, 9.4, 21.094], [0.425, 2.537, 24.759], [5.947, 7.463, 20.702], [2.692, 8.05, 20.498], [0.956, 6.086, 18.565], [4.257, 7.636, 17.196], [0.423, 9.539, 24.761], [6.823, 4.277, 24.327], [9.394, 7.75, 20.46], [9.796, 9.603, 21.122], [4.286, 2.356, 21.188], [8.858, 3.452, 12.061], [9.359, 5.92, 21.238], [8.07, 4.275, 22.742], [8.115, 9.523, 24.706], [5.35, 4.282, 22.937], [1.572, 7.788, 24.332], [0.1, 0.785, 22.943], [10.486, 0.801, 20.241], [2.82, 7.794, 22.745], [7.512, 8.61, 20.219], [6.871, 2.917, 20.822], [8.07, 0.774, 22.747], [5.35, 7.786, 22.939], [9.717, 2.66, 21.124], [3.407, 0.807, 20.312], [0.098, 7.787, 22.945], [4.234, 2.533, 23.226], [6.821, 7.778, 24.33], [6.28, 7.336, 12.972], [6.864, 5.768, 20.466], [1.57, 0.787, 24.335], [8.12, 6.022, 24.7], [9.486, 2.532, 23.229], [4.251, 5.605, 16.738], [5.674, 2.531, 24.754], [2.866, 9.539, 24.705], [4.794, 9.534, 17.166], [1.625, 2.067, 20.526], [8.307, 4.315, 20.467], [4.623, 0.984, 17.158], [8.419, 2.141, 17.872], [9.2, 2.784, 16.195], [0.944, 7.193, 20.476], [6.698, 1.049, 20.86], [2.821, 4.285, 22.741], [2.871, 6.037, 24.696], [2.868, 2.54, 24.703], [9.488, 6.031, 23.228], [8.259, 0.856, 19.66], [5.359, 7.496, 18.839], [5.408, 0.633, 19.425], [9.484, 9.534, 23.232], [6.819, 0.777, 24.332], [9.638, 7.278, 18.548], [5.677, 6.031, 24.751], [4.238, 6.034, 23.223], [3.271, 1.626, 18.466], [0.1, 4.282, 22.943], [2.622, 7.465, 18.452], [1.805, 9.955, 20.154], [1.575, 4.285, 24.33], [4.233, 9.535, 23.23], [5.673, 9.53, 24.758], [2.821, 0.791, 22.748], [1.428, 2.706, 16.771], [3.429, 0.119, 13.492], [6.662, 4.512, 14.989], [2.239, 4.779, 19.543], [10.301, 1.248, 18.32], [4.804, 4.272, 19.414], [5.908, 8.266, 14.643], [7.513, 9.257, 17.766], [8.118, 8.125, 14.451], [0.759, 5.371, 16.804], [6.816, 1.279, 17.031], [4.903, 4.504, 15.388], [5.13, 2.046, 12.738], [8.677, 5.573, 16.376], [4.744, 2.933, 16.273], [3.199, 0.901, 15.765], [7.46, 1.875, 14.344], [4.813, 0.824, 10.329], [7.811, 3.902, 18.507]]}, "structure_after_r2SCAN": {"cell_angstrom": [10.5, 10.5, 30.0], "elements": "O O Si O O Si O O O O Si Si O Si O O Si Si Si O Si O O O Si Si O O O O Si Si O O O O Si O O O O O Si O Si Si O Si O O O O Si O O O O O O O O Si O Si Si Si O O Si O O O O O Hf O O O O O O Hf Hf Hf Hf O Hf Hf O O O O O O O Hf O Hf O O O O O O Hf O Hf Hf O O Hf O Hf O O O O O Hf Hf Hf O O Hf O O O Hf O O O Hf Hf O O Hf O O O O Hf Hf O O Ra Ra O O O Ra Ta Ra O O O Ta O Ra O O Ra O O", "tags": "1001110011011110011100101001010001101000000101000011000101100111111101012112212121111221111122222121122112221122212211111111222211122122121122221111111111111111111", "positions_angstrom": [[9.027, 3.737, 9.607], [4.109, 6.675, 7.368], [1.584, 4.051, 7.892], [10.31, 5.631, 11.323], [7.465, 5.425, 10.859], [2.03, 3.037, 10.528], [2.352, 7.379, 5.615], [8.678, 5.124, 7.509], [9.313, 10.145, 12.073], [0.634, 7.919, 12.386], [1.629, 8.667, 6.336], [9.573, 2.776, 10.779], [2.333, 5.839, 12.323], [1.642, 8.632, 9.545], [8.403, 5.816, 13.211], [1.655, 8.47, 7.962], [7.398, 9.168, 8.425], [3.622, 4.832, 12.309], [9.97, 8.737, 11.58], [6.08, 3.204, 10.282], [3.836, 0.393, 6.193], [2.869, 3.189, 7.424], [3.004, 3.436, 11.728], [0.127, 3.354, 7.727], [8.786, 5.167, 11.781], [7.943, 5.652, 6.145], [7.91, 9.407, 5.325], [0.186, 9.107, 10.144], [6.96, 10.434, 7.504], [1.832, 4.259, 9.487], [5.672, 6.67, 7.788], [6.789, 10.482, 5.884], [5.194, 10.15, 5.643], [2.857, 9.684, 9.842], [4.014, 4.751, 13.866], [5.534, 3.272, 6.55], [1.146, 6.572, 11.561], [0.074, 8.82, 5.848], [6.182, 8.06, 8.484], [6.534, 6.389, 6.457], [7.602, 4.289, 5.272], [2.514, 9.981, 5.942], [3.943, 3.288, 6.194], [4.262, 8.535, 15.011], [9.007, 8.393, 6.05], [7.859, 7.376, 13.043], [3.984, 0.674, 7.799], [2.973, 6.073, 6.362], [8.116, 2.613, 7.175], [3.692, 1.853, 5.44], [0.61, 2.693, 11.195], [2.502, 1.725, 9.74], [9.042, 3.619, 8.023], [3.614, 4.779, 5.54], [7.008, 1.477, 5.239], [4.812, 5.289, 11.284], [8.846, 6.849, 5.498], [6.401, 8.22, 16.488], [7.1, 1.064, 11.615], [8.65, 8.45, 7.649], [5.913, 5.393, 8.756], [3.582, 0.582, 9.383], [1.823, 7.16, 10.196], [8.289, 0.255, 10.944], [5.728, 1.907, 11.246], [6.049, 4.839, 10.305], [9.186, 1.342, 10.179], [8.668, 7.775, 11.65], [7.038, 2.917, 6.009], [7.773, 9.655, 9.894], [1.665, 5.462, 7.114], [6.266, 10.466, 14.494], [0.482, 6.901, 24.891], [10.295, 5.333, 19.52], [1.09, 4.789, 20.991], [8.122, 8.642, 22.882], [5.402, 1.646, 23.077], [4.16, 7.369, 21.193], [8.167, 3.39, 24.836], [4.31, 10.28, 21.224], [0.477, 3.401, 24.896], [5.964, 8.342, 20.826], [2.724, 8.947, 20.617], [0.974, 6.999, 18.725], [4.325, 8.472, 17.308], [0.475, 10.403, 24.897], [6.874, 5.141, 24.464], [9.363, 8.605, 20.658], [9.859, 10.464, 21.263], [4.29, 3.258, 21.33], [8.864, 3.521, 12.054], [9.491, 6.733, 21.376], [8.122, 5.139, 22.878], [8.167, 10.387, 24.842], [5.402, 5.146, 23.074], [1.624, 8.652, 24.468], [0.152, 1.649, 23.08], [10.559, 1.654, 20.338], [2.872, 8.658, 22.881], [7.471, 9.616, 20.487], [6.968, 3.682, 20.994], [8.122, 1.638, 22.884], [5.402, 8.65, 23.076], [9.763, 3.53, 21.256], [3.464, 1.726, 20.438], [0.15, 8.651, 23.081], [4.286, 3.397, 23.363], [6.873, 8.642, 24.467], [6.281, 7.716, 12.907], [6.986, 6.689, 20.6], [1.622, 1.651, 24.471], [8.172, 6.886, 24.837], [9.538, 3.396, 23.365], [4.081, 6.438, 16.845], [5.726, 3.395, 24.891], [2.918, 10.403, 24.841], [4.641, 10.406, 17.174], [1.653, 2.954, 20.654], [8.34, 5.144, 20.582], [4.765, 1.886, 17.361], [8.497, 2.928, 17.942], [9.192, 3.581, 16.24], [0.945, 8.185, 20.593], [6.839, 1.795, 20.956], [2.873, 5.149, 22.878], [2.923, 6.901, 24.832], [2.92, 3.404, 24.84], [9.54, 6.895, 23.365], [8.368, 1.686, 19.739], [5.428, 8.377, 18.951], [5.485, 1.504, 19.539], [9.536, 10.398, 23.368], [6.871, 1.641, 24.468], [9.581, 8.13, 18.746], [5.729, 6.895, 24.888], [4.29, 6.898, 23.359], [3.359, 2.56, 18.608], [0.152, 5.146, 23.08], [2.688, 8.354, 18.595], [1.86, 10.866, 20.266], [1.627, 5.149, 24.466], [4.285, 10.399, 23.366], [5.724, 10.394, 24.894], [2.873, 1.655, 22.884], [1.496, 3.665, 16.969], [3.575, 0.538, 13.945], [6.438, 5.821, 15.088], [2.251, 5.693, 19.698], [10.401, 2.107, 18.414], [4.878, 5.112, 19.525], [6.116, 8.665, 14.681], [7.555, 10.017, 17.92], [8.213, 8.175, 14.391], [0.849, 6.343, 16.95], [6.955, 1.96, 17.085], [4.794, 5.309, 15.564], [5.179, 2.302, 12.664], [8.728, 6.335, 16.517], [5.181, 3.907, 16.676], [3.497, 2.059, 15.837], [7.287, 2.648, 14.468], [4.869, 0.844, 10.321], [7.834, 4.645, 18.646]]}, "run_times": ["melt and quench of 2 cells with the learned potential PET-MAD, 64 runs (163 atoms): 2,093 to 5,482 s each on 4 vCPUs (AMD EPYC, Intel Xeon).", "r²SCAN relaxation, 128 runs (163 atoms): 359 to 2,235 s each on 16 vCPUs (AMD EPYC, Intel Xeon).", "HSE06 single point, 4 runs (163 atoms): 521 to 1,198 s each on 16 vCPUs (AMD EPYC, Intel Xeon)."]}